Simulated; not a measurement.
{"material": "Al0.67Sc0.33N with Zn on 2.08% of the cation sites and O on 2.08% of the anion sites, stress-free", "series": ["Wurtzites with 1 Zn on cation sites and 1 O on anion sites, in a cell of 48 formula units, stress-free: the host changes", "Al0.67Sc0.33N with 1 X on cation sites and 1 O on anion sites, in a cell of 48 formula units, stress-free: the element X changes", "Al0.67Sc0.33N with n Zn on cation sites and n O on anion sites, in a cell of 48 formula units, stress-free: the number n changes"], "method": "Plane-wave PAW DFT in our DFT code, with static nuclei, in a neutral periodic cell of 48 formula units, Al31Sc16ZnN47O. Structures were searched with the learned potential PET-MAD, which also proposed the steps, and relaxed on r²SCAN+rVV10's forces at the k-point (¼, ¼, ¼). Values in r²SCAN, PBEsol and LDA are each relaxed again in that functional, on its own lattice, and HSE06's are single points on the r²SCAN+rVV10 structures. Energies, gaps and charges are taken on four k-points that include Γ, after a search for lower electronic states, which also tries spin in the main method, and in the others if the gap is narrow. A gap is between the last filled and the first empty level there, a defect's included. The smooth cutoff is centred at 570 eV, or 510 eV in HSE06. The cell's size and c/a are free, and it keeps its hexagonal or cubic shape. The cations are in one fixed quasi-random arrangement. Coordinations are Hoppe's effective ones, with their weighted bond lengths. PET-MAD tried each compensating vacancy or guest anion on each site in turn, separately in each stress-free phase. The layered structure is the wurtzite's own cell, relaxed with each column's mean buckling held at zero, so it needn't be a minimum. Rock salt and zinc blende have a quasi-random arrangement of their own. Two cells' levels are lined up by the mean electrostatic potential at their N atoms. There is no vibrational, surface or interface energy.", "known_errors": ["The checks against measurements give mean differences, for r²SCAN+rVV10 unless another method is named. Our marks were set beforehand. A value's is in brackets, and changes between compositions or stresses have to be within 50% of their size, with 80% going the right way.", "The lattice constant a, against AlScN and GaScN films: 0.8% off on 13 values (mark 1%); the changes are 31% off; 9 of 9 go the right way. This met our marks.", "The ratio c/a, against AlScN, AlBN, GaScN and ZnMgO films: 0.9% off on 20 values (mark 1.5%); the changes are 33% off; 12 of 12 go the right way. This met our marks.", "The HSE06 gap, against AlScN, AlBN, AlYN and ZnMgO films: 12% off on 13 values (mark 10%); the changes are 39% off; 7 of 8 go the right way. This missed our marks.", "The dopant's share past which rock salt is lower than wurtzite, against where it first appears in films: 33% off on 4 values (mark 25%). This missed our marks. It's 49% against 35 to 40% in AlScN, 37% against 58% in ZnMgO, and 19% against 30% in AlCrN.", "Other dopants weren't checked, nor the effects of vacancies or strain.", "VASP's r²SCAN+rVV10 differs by 1% on 7 energies (of 339 meV per formula unit on average).", "In undoped crystals, on 33 energies (of 350 meV per formula unit on average), the differences from the RPA are 3% for r²SCAN+rVV10, 5% for r²SCAN, 9% for PBEsol, 6% for LDA and 4% for HSE06.", "A doped cell's stress-free phases are searched twice, the second time harder. So a lower form may remain.", "Another quasi-random arrangement of the dopants changed 36 energies between phases by 5% on average, and 27 meV per formula unit at most."], "energy_over_the_wurtzite_phase_meV_per_formula_unit": {"layered hexagonal (held flat)": {"r²SCAN+rVV10": 74.1, "r²SCAN": 84.4, "PBEsol": 41.3, "LDA": 32.2, "HSE06": 72.9, "methods_agree_on_the_sign": "yes"}, "rock salt": {"r²SCAN+rVV10": 107.2, "r²SCAN": 152.2, "PBEsol": 35.8, "LDA": 13.1, "HSE06": 116.4, "methods_agree_on_the_sign": "yes"}, "zinc blende": {"r²SCAN+rVV10": 104.0, "r²SCAN": 102.2, "PBEsol": 99.7, "LDA": 104.5, "HSE06": 107.1, "methods_agree_on_the_sign": "yes"}}, "lowest_of_these": {"r²SCAN+rVV10": "wurtzite", "r²SCAN": "wurtzite", "PBEsol": "wurtzite", "LDA": "wurtzite", "HSE06": "wurtzite"}, "changes": {"from": "AlN with Sc on 33.3% of the cation sites, stress-free", "the layered hexagonal (held flat) phase's energy over the wurtzite phase's, in meV per formula unit": {"r²SCAN+rVV10": -1.5, "r²SCAN": -1.9, "PBEsol": 0.6, "LDA": 1.2, "HSE06": -1.2, "methods_agree_on_the_sign": "too close to tell"}, "the rock salt phase's energy over the wurtzite phase's, in meV per formula unit": {"r²SCAN+rVV10": 5.3, "r²SCAN": 4.8, "PBEsol": 9.4, "LDA": 9.8, "HSE06": 7.4, "methods_agree_on_the_sign": "yes"}, "the zinc blende phase's energy over the wurtzite phase's, in meV per formula unit": {"r²SCAN+rVV10": 0.4, "r²SCAN": 0.1, "PBEsol": 0.8, "LDA": 1.3, "HSE06": 0.2, "methods_agree_on_the_sign": "too close to tell"}, "the wurtzite phase's gap, in eV": {"r²SCAN+rVV10": -0.14, "r²SCAN": -0.15, "PBEsol": -0.09, "LDA": -0.11, "HSE06": -0.13, "methods_agree_on_the_sign": "yes"}, "the wurtzite phase's last filled and first empty levels, in eV": {"HSE06": [0.19, 0.07]}}, "phases": {"wurtzite": {"search": "PET-MAD relaxed 91 starts, of which 91 kept this phase, and r²SCAN+rVV10 refined 18.", "r²SCAN+rVV10": {"a_A": 3.267, "c_A": 4.979, "c_over_a": 1.524, "mean_u": 0.3969, "least_and_most_buckling_of_a_column_A": [0.33, 0.61], "volume_per_cation_site_A3": 23.01, "by_element": {"Al": {"coordination": 4.0, "bond_A": 1.905, "bader_charge_e": 2.5}, "Sc": {"coordination": 4.0, "bond_A": 2.073, "bader_charge_e": 1.89}, "Zn": {"coordination": 3.9, "bond_A": 2.039, "bader_charge_e": 1.06}, "N": {"coordination": 3.8, "bond_A": 1.946, "bader_charge_e": -2.28}, "O": {"coordination": 3.9, "bond_A": 1.989, "bader_charge_e": -1.51}}}, "r²SCAN": {"a_A": 3.269, "c_A": 5.0}, "PBEsol": {"a_A": 3.274, "c_A": 4.955}, "LDA": {"a_A": 3.252, "c_A": 4.896}, "gap_eV": {"r²SCAN+rVV10": 3.56, "r²SCAN": 3.6, "PBEsol": 3.1, "LDA": 3.03, "HSE06": 4.45}, "lowest_sites_found": [{"what": "O", "bonded_sites": ["Al", "Sc", "Sc", "Sc"], "nearest_dopant_A": 3.1}]}, "layered hexagonal (held flat)": {"r²SCAN+rVV10": {"a_A": 3.427, "c_A": 4.296, "c_over_a": 1.254, "mean_u": 0.5, "least_and_most_buckling_of_a_column_A": [0.0, 0.0], "volume_per_cation_site_A3": 21.85, "by_element": {"Al": {"coordination": 4.5, "bond_A": 1.974, "bader_charge_e": 2.51}, "Sc": {"coordination": 4.9, "bond_A": 2.107, "bader_charge_e": 1.89}, "Zn": {"coordination": 4.2, "bond_A": 2.058, "bader_charge_e": 1.1}, "N": {"coordination": 4.6, "bond_A": 2.013, "bader_charge_e": -2.29}, "O": {"coordination": 4.4, "bond_A": 2.051, "bader_charge_e": -1.47}}}, "r²SCAN": {"a_A": 3.432, "c_A": 4.302}, "PBEsol": {"a_A": 3.433, "c_A": 4.283}, "LDA": {"a_A": 3.406, "c_A": 4.242}, "gap_eV": {"r²SCAN+rVV10": 1.95, "r²SCAN": 1.97, "PBEsol": 1.56, "LDA": 1.51, "HSE06": 2.79}, "last_filled_and_first_empty_levels'_shifts_from_the_wurtzite_phase_eV": {"HSE06": [1.12, -0.54]}}, "rock salt": {"search": "PET-MAD relaxed 91 starts, of which 91 kept this phase, and r²SCAN+rVV10 refined 16.", "r²SCAN+rVV10": {"a_A": 4.218, "volume_per_cation_site_A3": 18.76, "by_element": {"Al": {"coordination": 5.8, "bond_A": 2.065, "bader_charge_e": 2.52}, "Sc": {"coordination": 5.9, "bond_A": 2.162, "bader_charge_e": 1.9}, "Zn": {"coordination": 5.4, "bond_A": 2.14, "bader_charge_e": 1.16}, "N": {"coordination": 5.8, "bond_A": 2.095, "bader_charge_e": -2.3}, "O": {"coordination": 4.3, "bond_A": 2.042, "bader_charge_e": -1.62}}}, "r²SCAN": {"a_A": 4.224}, "PBEsol": {"a_A": 4.216}, "LDA": {"a_A": 4.181}, "gap_eV": {"r²SCAN+rVV10": 1.85, "r²SCAN": 1.88, "PBEsol": 1.39, "LDA": 1.32, "HSE06": 2.66}, "last_filled_and_first_empty_levels'_shifts_from_the_wurtzite_phase_eV": {"HSE06": [0.92, -0.87]}, "lowest_sites_found": [{"what": "O", "bonded_sites": ["Al", "Al", "Al", "Sc", "Sc", "Zn"], "nearest_dopant_A": 2.1}]}, "zinc blende": {"search": "PET-MAD relaxed 91 starts, of which 91 kept this phase, and r²SCAN+rVV10 refined 13.", "r²SCAN+rVV10": {"a_A": 4.534, "volume_per_cation_site_A3": 23.29, "by_element": {"Al": {"coordination": 4.0, "bond_A": 1.909, "bader_charge_e": 2.48}, "Sc": {"coordination": 4.0, "bond_A": 2.07, "bader_charge_e": 1.87}, "Zn": {"coordination": 3.7, "bond_A": 2.022, "bader_charge_e": 1.05}, "N": {"coordination": 3.8, "bond_A": 1.95, "bader_charge_e": -2.26}, "O": {"coordination": 3.3, "bond_A": 1.974, "bader_charge_e": -1.51}}}, "r²SCAN": {"a_A": 4.54}, "PBEsol": {"a_A": 4.535}, "LDA": {"a_A": 4.498}, "gap_eV": {"r²SCAN+rVV10": 3.08, "r²SCAN": 3.11, "PBEsol": 2.65, "LDA": 2.65, "HSE06": 3.87}, "last_filled_and_first_empty_levels'_shifts_from_the_wurtzite_phase_eV": {"HSE06": [-0.16, -0.74]}, "lowest_sites_found": [{"what": "O", "bonded_sites": ["Al", "Sc", "Sc", "Zn"], "nearest_dopant_A": 2.0}]}}, "r²SCAN+rVV10_structure_of_the_wurtzite_phase": {"cell_A": [[9.801, 0.0, 0.0], [0.0, 11.317, 0.0], [0.0, 0.0, 9.957]], "fractional_positions": {"Al": "0.9990 0.0101 0.0030; 0.1658 0.2434 0.0023; 0.9974 0.1614 0.2528; 0.9934 0.0072 0.5047; 0.1529 0.2532 0.5024; 0.9946 0.1694 0.7531; 0.1639 0.4112 0.7545; 0.1589 0.9272 0.2566; 0.9906 0.4937 0.5137; 0.9947 0.6678 0.7303; 0.1595 0.9206 0.7512; 0.3332 0.1698 0.2624; 0.5072 0.4087 0.2601; 0.5105 0.2484 0.5006; 0.3392 0.4952 0.0088; 0.5023 0.7469 0.9997; 0.5103 0.9201 0.2593; 0.5136 0.7504 0.5060; 0.5055 0.9122 0.7469; 0.8327 0.2456 0.0011; 0.6699 0.1621 0.2589; 0.6740 0.9985 0.5049; 0.8324 0.2486 0.5048; 0.6742 0.1638 0.7483; 0.8291 0.4113 0.7516; 0.6596 0.4970 0.0000; 0.8369 0.9220 0.2579; 0.6770 0.5022 0.5057; 0.8284 0.7518 0.5098; 0.6715 0.6676 0.7530; 0.8386 0.9225 0.7479", "Sc": "0.1588 0.4118 0.2383; 0.9961 0.4946 0.9773; 0.1594 0.7546 0.0040; 0.1580 0.7545 0.4893; 0.3339 0.9975 0.0044; 0.5015 0.2528 0.0007; 0.3367 0.9988 0.4855; 0.3292 0.1644 0.7347; 0.5047 0.4177 0.7383; 0.3400 0.6722 0.2423; 0.3304 0.4943 0.4867; 0.3330 0.6688 0.7459; 0.6701 0.9993 0.9965; 0.8320 0.4129 0.2461; 0.8328 0.7562 0.9897; 0.6725 0.6692 0.2454", "Zn": "0.9936 0.6706 0.2625", "N": "0.9974 0.0032 0.1948; 0.1652 0.2310 0.1937; 0.9934 0.1677 0.4445; 0.1431 0.4123 0.4469; 0.9993 0.0072 0.6945; 0.1470 0.2552 0.6922; 0.9991 0.1720 0.9446; 0.1810 0.4067 0.9517; 0.9943 0.5095 0.1788; 0.1639 0.7663 0.2123; 0.9814 0.6561 0.4740; 0.1482 0.9310 0.4437; 0.9972 0.4967 0.7138; 0.1526 0.7582 0.7054; 0.1532 0.9268 0.9427; 0.3380 0.0028 0.2252; 0.5027 0.2444 0.2137; 0.3307 0.1856 0.4575; 0.5205 0.4115 0.4542; 0.3336 0.9827 0.6984; 0.5157 0.2408 0.6914; 0.3253 0.1686 0.9434; 0.4978 0.4264 0.9450; 0.3467 0.4880 0.2060; 0.5068 0.7681 0.1872; 0.3482 0.6756 0.4562; 0.5215 0.9098 0.4483; 0.3174 0.4930 0.6935; 0.5171 0.7516 0.6952; 0.3375 0.6600 0.9662; 0.5013 0.9024 0.9356; 0.6703 0.0022 0.2072; 0.8331 0.2344 0.1919; 0.6716 0.1624 0.4500; 0.8325 0.4123 0.4581; 0.6707 0.9994 0.6984; 0.8332 0.2487 0.6954; 0.6764 0.1705 0.9369; 0.8149 0.4063 0.9443; 0.6544 0.4920 0.1893; 0.8379 0.7680 0.1928; 0.6718 0.6655 0.4550; 0.8364 0.9167 0.4522; 0.6840 0.5090 0.6949; 0.8316 0.7558 0.7055; 0.6586 0.6586 0.9464; 0.8491 0.9282 0.9354", "O": "0.9982 0.6672 0.9206"}}, "run_times": ["one phase's search with PET-MAD, and its r²SCAN+rVV10 relaxations in our DFT code, 6 runs (96 atoms): 389 to 2,350 s each on 8 vCPUs (AMD EPYC 9755, Intel Xeon).", "one route's r²SCAN+rVV10 relaxations and elastic bands in our DFT code, with starts and steps from PET-MAD (96 atoms): 819 s on 8 vCPUs (AMD EPYC 9755).", "r²SCAN+rVV10 single points in our DFT code, with a search for lower electronic states and Bader charges (96 atoms): 815 s on 8 vCPUs (AMD EPYC 9755).", "the phases, bands and saddle relaxed again in r²SCAN, in our DFT code, with steps from PET-MAD (96 atoms): 482 s on 8 vCPUs (AMD EPYC 9755).", "r²SCAN single points in our DFT code, with a search for lower electronic states (96 atoms): 289 s on 8 vCPUs (AMD EPYC 9755).", "the phases, bands and saddle relaxed again in PBEsol, in our DFT code, with steps from PET-MAD (96 atoms): 394 s on 8 vCPUs (AMD EPYC 9755).", "PBEsol single points in our DFT code, with a search for lower electronic states (96 atoms): 116 s on 8 vCPUs (AMD EPYC 9755).", "the phases, bands and saddle relaxed again in LDA, in our DFT code, with steps from PET-MAD (96 atoms): 641 s on 8 vCPUs (AMD EPYC 9755).", "LDA single points in our DFT code, with a search for lower electronic states (96 atoms): 53 s on 8 vCPUs (AMD EPYC 9755).", "HSE06 single points in our DFT code, with a search for lower electronic states (96 atoms): 38 s on one H100."]}